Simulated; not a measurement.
{"series": "A molecule breaks one of a surface atom's bonds (the proton's relay: none; the surface: Si(100)-(2×1), with one F on each dimer atom; the site: 1; the bond: to *Ge (a back bond); the atom's end groups: F₂; the atom's bonds to the solid: 2; the earlier steps: 1 × F₂; the atom's replaced neighbours: 1 Ge)", "what_changes": "the etchant", "about": "These values are gathered from the members' own records, and the series may have further members that aren't given here. A pair of members is compared in the methods that have both. The methods disagree on it if two put it in opposite orders, each by more than any stated margin, and it's otherwise too close to tell if one is within that margin. Signs are counted likewise. A percentage is null where the mean size is within the margin. Agreement between methods doesn't show that they're right.", "quantities": [{"quantity": "the adsorption energy, in eV", "methods_and_checks": [{"for": ["F₂"], "about": "Plane-wave PAW DFT on slabs in the DFT code, with no zero-point terms. A learned potential proposed the structures, r²SCAN+rVV10 converged them, and any other method is a single point on those. Where 17 saddles from the same search were set against experiments, mostly for small molecules on silicon and metals, r²SCAN+rVV10's energy from the gas was off by 0.38 eV on average (70% of their mean size), and too low in 16. Against seven measured activation energies of eliminations from silanes, halodisilanes and germanes in the gas, r²SCAN+rVV10 with zero-point terms was off by 0.18 eV on average (8%), and missed our mark on the changes between like reactions (0.28 eV off, or about 100% of their mean size). On those molecules ωB97M-V (7%) and CCSD(T) (5%) met our marks. The highest step of one atom's removal didn't predict the measured activation energies of eight whole etches of Si and SiO₂, and missed our mark. Three of those, all by halogens or their atoms, had a stage for which no path to a stable product was found, and the other five were off by 0.8 eV on average (about 80%). RPBE has no dispersion term, so can put a state that dispersion binds, as it does a large adsorbed molecule, far too high. The methods' agreement is therefore also counted without it."}, {"for": ["HF"], "about": "Plane-wave PAW DFT on slabs in the DFT code, with no zero-point terms. A learned potential proposed the structures, r²SCAN+rVV10 converged them, and any other method is a single point on those. Where 17 saddles from the same search were set against experiments, mostly for small molecules on silicon and metals, r²SCAN+rVV10's energy from the gas was off by 0.38 eV on average (70% of their mean size), and too low in 16. Against seven measured activation energies of eliminations from silanes, halodisilanes and germanes in the gas, r²SCAN+rVV10 with zero-point terms was off by 0.18 eV on average (8%), and missed our mark on the changes between like reactions (0.28 eV off, or about 100% of their mean size). On those molecules ωB97M-V (7%) and CCSD(T) (5%) met our marks. The highest step of one atom's removal didn't predict the measured activation energies of eight whole etches of Si and SiO₂, and missed our mark. Three of those, all by halogens or their atoms, had a stage for which no path to a stable product was found, and the other five were off by 0.8 eV on average (about 80%). RPBE has no dispersion term, so can put a state that dispersion binds, as it does a large adsorbed molecule, far too high. The methods' agreement is therefore also counted without it. A value “on a cluster” is a hybrid's on the slab, corrected to the named method on a cluster that is cut from it, and so isn't independent of that hybrid's."}], "members": [{"member": "F₂", "note": "Its own record lists a doubt. A search for the etchant's first reaction there has a record of its own. In its product one of the etchant's halogens bridges two atoms.", "r²SCAN+rVV10": -0.19, "HSE06-D3(BJ)": -0.04, "rev-vdW-DF2": -0.11, "RPBE": 0.16}, {"member": "HF", "r²SCAN+rVV10": -0.37, "CCSD(T) on a cluster": -0.31, "HSE06-D3(BJ)": -0.26, "rev-vdW-DF2": -0.28, "RPBE": 0.06, "ωB97M-V": -0.35}], "agreement": {"margin": 0.03, "all methods but RPBE and CCSD(T) on a cluster": {"on_each_member's_sign": {"agree": 2, "disagree": 0}, "on_each_pair's_order": {"agree": 1, "disagree": 0}}, "all methods": {"on_each_member's_sign": {"agree": 0, "disagree": 2}, "on_each_pair's_order": {"agree": 1, "disagree": 0}}, "HSE06-D3(BJ) against r²SCAN+rVV10": {"on_each_member's_sign": {"agree": 2, "disagree": 0}, "on_each_pair's_order": {"agree": 1, "disagree": 0}, "mean_difference": 0.13, "mean_absolute_difference_as_percent_of_the_mean_size": 46.4, "mean_absolute_difference_in_changes_between_members_as_percent_of_their_mean_size": 22.2}, "rev-vdW-DF2 against r²SCAN+rVV10": {"on_each_member's_sign": {"agree": 2, "disagree": 0}, "on_each_pair's_order": {"agree": 1, "disagree": 0}, "mean_difference": 0.085, "mean_absolute_difference_as_percent_of_the_mean_size": 30.4, "mean_absolute_difference_in_changes_between_members_as_percent_of_their_mean_size": 5.6}, "RPBE against r²SCAN+rVV10": {"on_each_member's_sign": {"agree": 0, "disagree": 2}, "on_each_pair's_order": {"agree": 1, "disagree": 0}, "mean_difference": 0.39, "mean_absolute_difference_as_percent_of_the_mean_size": 139.3, "mean_absolute_difference_in_changes_between_members_as_percent_of_their_mean_size": 44.4}}}, {"quantity": "the reaction energy, in eV", "methods_and_checks": [{"for": ["F₂"], "about": "Plane-wave PAW DFT on slabs in the DFT code, with no zero-point terms. A learned potential proposed the structures, r²SCAN+rVV10 converged them, and any other method is a single point on those. Where 17 saddles from the same search were set against experiments, mostly for small molecules on silicon and metals, r²SCAN+rVV10's energy from the gas was off by 0.38 eV on average (70% of their mean size), and too low in 16. Against seven measured activation energies of eliminations from silanes, halodisilanes and germanes in the gas, r²SCAN+rVV10 with zero-point terms was off by 0.18 eV on average (8%), and missed our mark on the changes between like reactions (0.28 eV off, or about 100% of their mean size). On those molecules ωB97M-V (7%) and CCSD(T) (5%) met our marks. The highest step of one atom's removal didn't predict the measured activation energies of eight whole etches of Si and SiO₂, and missed our mark. Three of those, all by halogens or their atoms, had a stage for which no path to a stable product was found, and the other five were off by 0.8 eV on average (about 80%). RPBE has no dispersion term, so can put a state that dispersion binds, as it does a large adsorbed molecule, far too high. The methods' agreement is therefore also counted without it."}, {"for": ["HF"], "about": "Plane-wave PAW DFT on slabs in the DFT code, with no zero-point terms. A learned potential proposed the structures, r²SCAN+rVV10 converged them, and any other method is a single point on those. Where 17 saddles from the same search were set against experiments, mostly for small molecules on silicon and metals, r²SCAN+rVV10's energy from the gas was off by 0.38 eV on average (70% of their mean size), and too low in 16. Against seven measured activation energies of eliminations from silanes, halodisilanes and germanes in the gas, r²SCAN+rVV10 with zero-point terms was off by 0.18 eV on average (8%), and missed our mark on the changes between like reactions (0.28 eV off, or about 100% of their mean size). On those molecules ωB97M-V (7%) and CCSD(T) (5%) met our marks. The highest step of one atom's removal didn't predict the measured activation energies of eight whole etches of Si and SiO₂, and missed our mark. Three of those, all by halogens or their atoms, had a stage for which no path to a stable product was found, and the other five were off by 0.8 eV on average (about 80%). RPBE has no dispersion term, so can put a state that dispersion binds, as it does a large adsorbed molecule, far too high. The methods' agreement is therefore also counted without it. A value “on a cluster” is a hybrid's on the slab, corrected to the named method on a cluster that is cut from it, and so isn't independent of that hybrid's."}], "members": [{"member": "F₂", "note": "Its own record lists a doubt. A search for the etchant's first reaction there has a record of its own. It's to the lowest product found. The first search's product gives -6.99 eV in r²SCAN+rVV10.", "r²SCAN+rVV10": -7.27, "HSE06-D3(BJ)": -6.93, "rev-vdW-DF2": -6.84, "RPBE": -6.17, "ωB97M-V": -7.32}, {"member": "HF", "r²SCAN+rVV10": -1.18, "CCSD(T) on a cluster": -1.12, "HSE06-D3(BJ)": -0.92, "rev-vdW-DF2": -0.98, "RPBE": -0.6, "ωB97M-V": -1.16}], "agreement": {"margin": 0.03, "all methods but RPBE and CCSD(T) on a cluster": {"on_each_member's_sign": {"agree": 2, "disagree": 0}, "on_each_pair's_order": {"agree": 1, "disagree": 0}}, "all methods": {"on_each_member's_sign": {"agree": 2, "disagree": 0}, "on_each_pair's_order": {"agree": 1, "disagree": 0}}, "HSE06-D3(BJ) against r²SCAN+rVV10": {"on_each_member's_sign": {"agree": 2, "disagree": 0}, "on_each_pair's_order": {"agree": 1, "disagree": 0}, "mean_difference": 0.3, "mean_absolute_difference_as_percent_of_the_mean_size": 7.1, "mean_absolute_difference_in_changes_between_members_as_percent_of_their_mean_size": 1.3}, "rev-vdW-DF2 against r²SCAN+rVV10": {"on_each_member's_sign": {"agree": 2, "disagree": 0}, "on_each_pair's_order": {"agree": 1, "disagree": 0}, "mean_difference": 0.315, "mean_absolute_difference_as_percent_of_the_mean_size": 7.5, "mean_absolute_difference_in_changes_between_members_as_percent_of_their_mean_size": 3.8}, "ωB97M-V against r²SCAN+rVV10": {"on_each_member's_sign": {"agree": 2, "disagree": 0}, "on_each_pair's_order": {"agree": 1, "disagree": 0}, "mean_difference": -0.015, "mean_absolute_difference_as_percent_of_the_mean_size": 0.8, "mean_absolute_difference_in_changes_between_members_as_percent_of_their_mean_size": 1.1}, "RPBE against r²SCAN+rVV10": {"on_each_member's_sign": {"agree": 2, "disagree": 0}, "on_each_pair's_order": {"agree": 1, "disagree": 0}, "mean_difference": 0.84, "mean_absolute_difference_as_percent_of_the_mean_size": 19.9, "mean_absolute_difference_in_changes_between_members_as_percent_of_their_mean_size": 8.5}}}]}